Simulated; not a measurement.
{"formula": "C5H4Br2CuN", "space_group": "P2_1/c", "property": "band gap", "method": {"name": "HSE06, without phonons or spin–orbit coupling, but for the values that name the coupling", "program": "dft", "known_error": "In our tests on 80 compounds of Cu or Ag, HSE06 missed the measured gap by 0.35 eV on average, and was usually too narrow."}, "notes": ["Coordinates of k are in the reciprocal axes of the conventional cell.", "The remaining notes are on the crystal's structure and ground state.", "r²SCAN binds monovalent Cu in halides too weakly against divalent Cu and the metal, by 0.3 to 0.5 eV for each Cu atom in our tests against measurement. So it makes the real CuCl, CuBr and CuI unstable, and halides with less Cu too stable."], "structure": {"cell": {"a": 8.715, "b": 3.814, "c": 21.041, "beta": 102.14}, "sites": [["N", "4e", 0.1955, 0.0575, 0.1611], ["H", "4e", 0.0444, 0.6601, 0.5816], ["H", "4e", 0.3626, 0.2669, 0.2353], ["H", "4e", 0.4156, 0.685, 0.3219], ["H", "4e", 0.47, 0.0922, 0.9316], ["Cu", "4e", 0.0253, 0.1307, 0.2095], ["C", "4e", 0.1651, 0.5871, 0.6016], ["C", "4e", 0.2827, 0.6418, 0.5674], ["C", "4e", 0.344, 0.1512, 0.1872], ["C", "4e", 0.4365, 0.5493, 0.5942], ["C", "4e", 0.4664, 0.1025, 0.1556], ["Br", "4e", 0.1563, 0.1186, 0.3263], ["Br", "4e", 0.2296, 0.6656, 0.9826]], "relaxed_in": "r²SCAN+rVV10", "starting_structure": "a measured one from the Crystallography Open Database"}, "values": {"band_gap_eV": 2.87, "gap_type": "indirect", "valence_top_at": "zone-boundary point k = (0.5, 0, 0)", "conduction_bottom_at": "zone-boundary point k = (0, 0.5, 0)", "least_direct_gap_eV": 3.13, "least_direct_gap_at": "Γ", "band_gap_with_spin_orbit_eV": 2.86}, "ground_state": {"method": "r²SCAN+rVV10", "program": "dft", "energy_above_hull_meV_per_atom": 288, "band_gap_eV": 1.68, "magnetic_order": "none"}, "notes_on_the_results": {"notes": ["The gap with spin–orbit coupling is HSE06's, less the 0.01 eV that the coupling takes from the gap in r²SCAN on this structure."]}, "run_times": {"this_property": ["HSE06 single point with band energies (52 atoms, 18 k-points, bands at 7 k-points): 33 s on 32 vCPUs (AMD EPYC).", "r²SCAN single point, 2 runs (52 atoms): 8 s (18 k-points) and 16 s (64 k-points) on 16 vCPUs (AMD EPYC).", "r²SCAN single point with band energies, 3 runs (52 atoms, 18 k-points): from 12 s (bands at 10 k-points) to 27 s (bands at 66 k-points) on 16 vCPUs (AMD EPYC), summing to 54 s.", "r²SCAN+SOC single point with band energies (52 atoms, 18 k-points, with a search for the band edges over many further k-points): 34 s on 16 vCPUs (AMD EPYC).", "Together these used 47 vCPU-minutes.", "Of these, the runs added for a study of the band edges with spin–orbit coupling (methods run: r²SCAN, r²SCAN+SOC) used 30 vCPU-minutes.", "A calculation may also rest on runs that weren't added for it."]}}